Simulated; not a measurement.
{"formula": "C6H4AgNO2", "space_group": "P2_1/c", "property": "Bader charges", "method": {"name": "r²SCAN+rVV10, with Bader's analysis of the density", "program": "our DFT code", "known_error": "In our tests on over 100 crystals, our DFT code's and VASP's mean charges of an element differed by 0.01 e in the median, and by about 0.3 e at most, in perchlorates, where our DFT code's match a calculation with all the electrons."}, "notes": ["Sites are numbered by element in the order of the structure's list, and are given only where an element's atoms differ by 0.05 e or more.", "A Bader charge is not an oxidation state: in a salt it's usually smaller, and in an alloy it also counts how the atoms share the space.", "Our own script averages the atoms' charges, and gives any maximum of the density on a bond between two like atoms of a non-metal or metalloid to those atoms.", "The remaining notes are on the crystal's structure and ground state.", "r²SCAN+rVV10 puts Cu's and Ag's filled d levels too high, so such a compound's gap is typically 0.6 to 1.1 eV too narrow, and can close."], "caution": "The crystal's structure or ground state is in some doubt; see the notes after the results.", "structure": {"cell": {"a": 7.902, "b": 9.107, "c": 7.817, "beta": 94.86}, "sites": [["Ag", "4e", 0.2255, 0.17, 0.4363], ["C", "4e", 0.113, 0.6475, 0.8945], ["C", "4e", 0.1241, 0.7007, 0.4013], ["C", "4e", 0.2561, 0.635, 0.5024], ["C", "4e", 0.2722, 0.029, 0.0125], ["C", "4e", 0.3535, 0.6234, 0.082], ["C", "4e", 0.3716, 0.7258, 0.5961], ["O", "4e", 0.1991, 0.1, 0.8861], ["O", "4e", 0.3522, 0.0856, 0.1397], ["N", "4e", 0.2273, 0.5605, 0.9817], ["H", "4e", 0.0129, 0.5945, 0.8133], ["H", "4e", 0.0305, 0.6346, 0.3267], ["H", "4e", 0.4411, 0.5511, 0.1552], ["H", "4e", 0.4743, 0.6802, 0.6804]], "relaxed_in": "r²SCAN+rVV10", "starting_structure": "a measured one from the Crystallography Open Database"}, "values": {"mean_charges_e": {"Ag": 0.63, "C": 0.45, "O": -1.24, "N": -1.3, "H": 0.11}, "charges_of_unlike_sites_e": {"C1": 0.5, "C2": -0.01, "C3": -0.01, "C4": 1.73, "C5": 0.51, "C6": -0.01}, "mean_basin_volumes_Å3": {"Ag": 22.3, "C": 8.7, "O": 15.5, "N": 12.7, "H": 5.4}}, "ground_state": {"method": "r²SCAN+rVV10", "program": "our DFT code", "energy_above_hull_meV_per_atom": 268, "magnetic_order": "none"}, "notes_on_the_results": {"notes": ["The remaining notes are on the crystal's structure and ground state.", "Its volume ends 8% smaller and its cell's a ends 8% shorter than in the measured structure from which it began. The calculation leaves out thermal and zero-point expansion."]}, "run_times": {"this_property": ["Our DFT code, r²SCAN+rVV10 single point with Bader charges (56 atoms, 72 k-points): 35 s on 16 vCPUs (AMD EPYC)."]}}